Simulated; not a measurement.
{"formula": "Zn3In2Te6", "space_group": "R3", "property": "lattice thermal conductivity", "of": {"temperature_K": 300}, "method": {"name": "the phonons' Boltzmann equation with three-phonon, four-phonon and isotope scattering, and wave-like tunnelling between branches, on forces from r²SCAN+rVV10", "program": "The DFT code, phono3py 4.13 and FourPhonon 1.3, with our own scripts for the force constants", "known_error": "In our test of r²SCAN near 300 K on 44 crystals that are bonded in three dimensions, it lay typically 13% above single crystals' measured values and 50% above polycrystals', and one in ten was off by a factor of 2."}, "notes": ["The crystal is taken as perfectly ordered, and any mixing of its elements on one kind of site, as in a solid solution, would usually lower the conductivity, and greatly if their masses differ widely.", "The conductivity is a mean over directions, for the perfect lattice as it is at 0 K, whether or not that survives to this temperature.", "The force constants were fitted to the forces in 128 randomly displaced supercells, with Born charges found by perturbation theory with r²SCAN.", "The strongest bonds set the cubic forces' share, which says little of a loosely held atom.", "The carriers' medians are weighted by the heat that each mode carries, and that of the free path needn't be the product of the other two. These medians follow whichever modes still carry the heat, so more scattering can raise them.", "Branches are counted from the lowest at each wavevector.", "The phonons' mesh has 729 wavevectors, and a listed mode's share of the heat is that of all its equivalent wavevectors together. The modes nearest Γ also stand for the longer waves that the mesh misses, so their shares, and those of the lowest frequencies, depend on the mesh.", "Tunnelling between branches is in the conductivity, and is left out of the shares of the heat and of the medians.", "An element's sites are numbered in the order in which the structure lists them.", "Wavevectors q are in the reciprocal axes of the conventional cell.", "The values leave out spin–orbit coupling.", "The remaining notes are on the crystal's structure and ground state.", "The gap in r²SCAN+rVV10 is typically 20 to 30% too narrow, by our tests.", "With spin–orbit coupling a gap in r²SCAN+rVV10 is usually too narrow, so it needn't be nearer the real one than the gap without."], "values": {"conductivity_W_per_m_K": 3.3, "conductivity_by_axis_W_per_m_K": {"a": 3.4, "b": 3.4, "c": 3.2}, "isotopically_pure_conductivity_W_per_m_K": 3.4, "conductivity_in_100_nm_grains_W_per_m_K": 1.7, "conductivity_by_axis_within_one_100_nm_grain_W_per_m_K": {"a": 1.8, "b": 1.8, "c": 1.5}, "frequency_below_which_heat_is_carried_in_100_nm_grains_cm-1": {"50%": 33, "90%": 62}, "percent_of_heat_by_the_lowest_three_branches_in_100_nm_grains": 69, "lattice_thermal_diffusivity_mm2_per_s": 2.6, "isochoric_heat_capacity_MJ_per_m3_K": 1.27, "heat_carriers": {"median_free_path_nm": 100, "median_speed_km_per_s": 1.6, "median_lifetime_ps": 57, "percent_of_heat_capacity_that_carries_half_the_heat": 0.79}, "frequency_below_which_heat_is_carried_cm-1": {"50%": 25, "90%": 52}, "percent_of_heat_by_frequency_cm-1": {"0 to 10": 8, "10 to 20": 25, "20 to 30": 26, "30 to 40": 22, "40 to 50": 8, "50 to 60": 5, "60 to 70": 2, "over 70": 4}, "percent_of_heat_by_branch": {"1": 31, "2": 30, "3": 21, "4": 4, "5": 2, "6": 2, "7 to 33": 10}, "modes_that_carry_the_most_heat": [{"branch": 1, "at": "q = (1/9, 0, 0)", "equivalent_wavevectors": 6, "frequency_cm-1": 9, "speed_km_per_s": 1.7, "lifetime_ps": 300, "percent_of_heat": 4.6}, {"branch": 3, "at": "q = (1/9, 0, 0)", "equivalent_wavevectors": 6, "frequency_cm-1": 19, "speed_km_per_s": 3.2, "lifetime_ps": 80, "percent_of_heat": 4.4}, {"branch": 2, "at": "q = (1/9, 0, 0)", "equivalent_wavevectors": 6, "frequency_cm-1": 11, "speed_km_per_s": 1.8, "lifetime_ps": 230, "percent_of_heat": 4.2}, {"branch": 3, "at": "q = (1/9, 0, 1/3)", "equivalent_wavevectors": 6, "frequency_cm-1": 24, "speed_km_per_s": 3.0, "lifetime_ps": 73, "percent_of_heat": 3.1}, {"branch": 3, "at": "q = (0, 1/9, 1/3)", "equivalent_wavevectors": 6, "frequency_cm-1": 24, "speed_km_per_s": 3.0, "lifetime_ps": 70, "percent_of_heat": 2.9}, {"branch": 3, "at": "q = (0, 0, 1/3)", "equivalent_wavevectors": 2, "frequency_cm-1": 19, "speed_km_per_s": 3.7, "lifetime_ps": 93, "percent_of_heat": 2.3}, {"branch": 1, "at": "q = (0, 1/9, 1/3)", "equivalent_wavevectors": 6, "frequency_cm-1": 13, "speed_km_per_s": 1.7, "lifetime_ps": 150, "percent_of_heat": 2.1}, {"branch": 1, "at": "q = (1/9, 0, 1/3)", "equivalent_wavevectors": 6, "frequency_cm-1": 13, "speed_km_per_s": 1.7, "lifetime_ps": 140, "percent_of_heat": 2.1}], "heat_capacity_weighted_anharmonic_linewidth_percent_of_frequency": 1.5, "cubic_forces_at_classical_thermal_displacements_percent_of_harmonic": 20, "four_phonon_percent_of_heat_carrying_phonons_scattering": 10, "tunnelling_percent_of_conductivity": 2}, "structure": {"cell": {"a": 7.488, "c": 21.419}, "sites": [["Zn", "9b", 0.0026, 0.3141, 0], ["In", "3a", 0, 0, 0.1635], ["In", "3a", 0, 0, 0.4965], ["Te", "3a", 0, 0, 0.2959], ["Te", "3a", 0, 0, 0.6279], ["Te", "3a", 0, 0, 0.949], ["Te", "9b", 0.0006, 0.296, 0.7892]], "relaxed_in": "r²SCAN+rVV10", "starting_structure": "a calculated one, made by putting other elements into a structure from the Materials Project or the Crystallography Open Database and relaxing it with the learned potential PET-OMat"}, "ground_state": {"method": "r²SCAN+rVV10", "program": "dft", "energy_above_hull_meV_per_atom": 19, "magnetic_order": "none"}, "notes_on_the_results": {"notes": ["The conductivity would be 12% higher without four-phonon scattering, and 1% lower in the relaxation-time approximation.", "Our own correction for the longest sound waves, which phono3py's mesh samples poorly, gives 14% of the conductivity.", "The grains' walls are taken to scatter every phonon. The conductivity in grains includes 0.07 W/(m K) of tunnelling, which was calculated again with the walls' scattering added to the modes' widths. The values by axis within one grain include tunnelling.", "By the fitted force constants, the lowest optical mode at Γ is 36 cm⁻¹, moving the atoms mostly perpendicular to c, with 60% of its kinetic energy on Te (30% on Te4 and 15% on Te3), 21% on In (11% on In1) and 19% on Zn; and the lowest mode of the waves that double the cell, at q = (0, 0, 3/2), is 27 cm⁻¹, moving the atoms mostly perpendicular to c, with 64% of its kinetic energy on Te (34% on Te4 and 13% on Te3), 18% on Zn and 18% on In. Under 40 cm⁻¹ the fit can be off by tens of cm⁻¹, and can hide a weak instability. A mode can be low because its atoms are heavy, so these shares needn't show which atom is held most loosely.", "A separate calculation of its harmonic spectrum, by frozen waves, found no imaginary mode at its own wavevectors."]}, "run_times": {"this_property": ["Drawing of randomly displaced supercells: 1 s on 4 vCPUs (Intel Xeon).", "r²SCAN+rVV10 single point, 70 runs: from 11 s (33 atoms, 6 k-points) to 9.2 min (55 atoms, 12 k-points) on 4 vCPUs, summing to 73 min.", "r²SCAN+rVV10 single point, 58 runs: from 5 s (33 atoms, 6 k-points) to 45 s (44 atoms, 9 k-points) on 16 vCPUs, summing to 16 min.", "r²SCAN+rVV10 single point, 4 runs: from 3 s (55 atoms, 2×2×2 k-mesh) to 4 s (55 atoms, 9 k-points) on one H100 GPU, summing to 13 s.", "r²SCAN DFPT permittivity and Born charges with their ground state (11 atoms, 81 k-points, 576-point k-mesh for the density and further k-points of its own for the field's response): 2.2 min on 16 vCPUs (Intel Xeon).", "phono3py and FourPhonon, phonon Boltzmann transport with three-phonon scattering and randomly sampled four-phonon processes, after a fit of force constants to given forces (11 atoms, 729 three-phonon q-points): 4.2 min on 16 vCPUs (AMD EPYC).", "Together these used 11 vCPU-hours and 13 s of an H100."]}}